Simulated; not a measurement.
{"formula": "Ti6VBi2", "space_group": "P-62m", "property": "orbital make-up of the electronic states", "method": {"name": "r²SCAN, with Löwdin's projections of the states", "program": "our DFT code", "known_error": "In our tests on 61 crystals, our DFT code and VASP agreed within 0.05 eV on a centre and 1 point on a share nine times in ten, but another choice of orbitals often changes a share by 10 to 60% of itself, and typically moves a centre by 0.1 eV, or by 0.3 for an early metal's d and 0.7 for a metal's p."}, "notes": ["Our DFT code projects the states on free atoms' orbitals, made orthogonal by Löwdin's method, and our own script averages over energy, so counts and shares are approximate.", "A shell's centre is the mean energy of the middle 80% of its filled states, over all its element's atoms, and its marks are the means around their 10% and 90% points. Its count includes its share of the bonds, so a formally empty shell has one too.", "Energies are from the Fermi level, and states are counted down to −17 eV. A shell may have gaps between its marks, so its centre is a mean and needn't be a level. Weight in a distant band can pull a mark far out, and the centre too.", "Densities of states are of both spins, and are converged to about 5%, except beside narrow peaks and in dips. Those at the Fermi level are averaged over about 0.1 eV, so beside a steep edge they take in its tail.", "The rest of the states lies in shells that aren't named, such as most elements' outer s, or in no orbital, as between the atoms. Most metals' empty p shells aren't projected on, so their neighbours' counts and shares take in part of that weight.", "These states are calculated without spin–orbit coupling, which would split Bi 6p."], "caution": "The crystal's structure or ground state is in some doubt; see the notes after the results.", "values": {"filled_shells": {"Ti 3d": {"electrons_per_atom": 3.0, "centre_eV": -1.39, "lower_mark_eV": -3.4, "upper_mark_eV": -0.3}, "V 3d": {"electrons_per_atom": 4.1, "centre_eV": -1.58, "lower_mark_eV": -2.3, "upper_mark_eV": -0.6}, "Bi 6s": {"electrons_per_atom": 1.6, "centre_eV": -11.92, "lower_mark_eV": -12.7, "upper_mark_eV": -9.0}, "Bi 6p": {"electrons_per_atom": 3.8, "centre_eV": -3.68, "lower_mark_eV": -5.3, "upper_mark_eV": -1.5}}, "states_at_the_fermi_level_per_eV_per_atom": 0.82, "mean_states_per_eV_per_atom_in_ranges_from_the_fermi_level": {"−1.5 to 0 eV": 0.99, "−0.3 to 0 eV": 0.83, "0 to 0.3 eV": 0.77, "0 to 1.5 eV": 1.31}, "shares_at_the_fermi_level_percent": {"Ti 3d": 81, "V 3d": 9, "Bi 6p": 3, "the rest": 6}, "states_at_the_fermi_level_per_eV_per_atom_of_its_element": {"Ti 3d": 1.0, "V 3d": 0.66, "Bi 6s": 0.006, "Bi 6p": 0.12}}, "structure": {"cell": {"a": 7.461, "c": 3.526}, "sites": [["Ti", "3f", 0.3721, 0, 0], ["Ti", "3g", 0.7611, 0, 0.5], ["V", "1a", 0, 0, 0], ["Bi", "2d", "1/3", "2/3", 0.5]], "relaxed_in": "r²SCAN", "starting_structure": "a calculated one from the Open Quantum Materials Database"}, "ground_state": {"method": "r²SCAN", "program": "our DFT code", "energy_above_hull_meV_per_atom": 54, "magnetic_order": "antiferromagnetic"}, "notes_on_the_results": {"notes": ["Within 1.5 eV of the Fermi level the density of states, per eV and atom and averaged over about 0.1 eV, is highest (2.15) at +1.40 eV. Within 1.5 eV of the Fermi level it is lowest (0.70) at +0.10 eV.", "The remaining notes are on the crystal's structure and ground state.", "DFT often gives a metal weak moments that the real one lacks, so this one's may not be real."]}, "run_times": {"this_property": ["Our DFT code, r²SCAN single point with density of states (18 atoms, 180 k-points, 10×10×10 k-mesh for the density of states, spin-polarised): 98 s on 16 vCPUs (AMD EPYC)."]}}